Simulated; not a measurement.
{"formula": "Cu2Nb8O21", "space_group": "C2/m", "property": "vacancy", "of": {"defect": "O vacancy", "site": ["O", "8j", 0.2297, 0.3197, 0.8927], "charge": 0}, "method": {"name": "r²SCAN supercell, relaxed in a fixed cell", "program": "dft", "known_error": "In 25 pure metals the vacancy's energy was 0.3 eV from the measured one on average and up to 1.1 eV off, and O's in twelve oxides 0.8 eV and up to 1.9; no alloy or metallic compound was checked, and of magnetic compounds only two oxides, whose O vacancies were 0.3 and 0.9 eV too high."}, "notes": ["It is in a supercell of 93 atoms that repeats every 10.2 Å.", "In the compound the chemical potential of O is at most its element's, and wherever it is lower, the vacancy costs less by as much.", "Only the neutral defect was calculated, though in a crystal with a gap a charged one may cost less.", "An element's sites are numbered in the order in which the structure lists them.", "The remaining notes are on the crystal's structure and ground state.", "r²SCAN binds monovalent Cu in oxides too weakly against divalent Cu and the metal, by about 0.1 eV for each Cu atom in our test against measurement. So it makes Cu₂O unstable against CuO and Cu, though the real one is stable.", "r²SCAN puts Cu's and Ag's filled d levels too high, so such a compound's gap is typically 0.8 to 1.5 eV too narrow, and can close."], "structure": {"cell": {"a": 10.575, "b": 6.433, "c": 10.192, "beta": 100.25}, "sites": [["Cu", "4g", 0, 0.2497, 0], ["Nb", "4i", 0.0015, 0, 0.6857], ["Nb", "4i", 0.2445, 0, 0.9353], ["Nb", "4i", 0.3008, 0, 0.2725], ["Nb", "4i", 0.3797, 0, 0.666], ["O", "2c", 0, 0, 0.5], ["O", "4i", 0.0508, 0, 0.8899], ["O", "4i", 0.2028, 0, 0.7248], ["O", "4i", 0.3368, 0, 0.4898], ["O", "4i", 0.4119, 0, 0.8909], ["O", "8j", 0.046, 0.3144, 0.688], ["O", "8j", 0.1579, 0.1838, 0.3129], ["O", "8j", 0.2297, 0.3197, 0.8927]], "relaxed_in": "r²SCAN", "starting_structure": "a measured one from the Crystallography Open Database"}, "values": {"formation_energy_with_its_atom_put_in_its_element_eV": 4.43, "the_same_with_no_atom_moved_eV": 4.9, "element_as": "O₂ molecules", "change_of_net_moment_muB": 0.0}, "ground_state": {"method": "r²SCAN", "program": "dft", "energy_above_hull_meV_per_atom": 12, "magnetic_order": "none"}, "notes_on_the_results": {"notes": ["Of the sites that DFT relaxed, the cheapest is O8.", "Relaxing moves the nearest atoms: 3 Nb by 0.01 Å outwards on average; 2 O by 0.03 to 0.15 Å inwards.", "The crystal's gap in r²SCAN is 1.04 eV, and the vacancy leaves no level deep in it, and no free electrons or holes. Its filled levels lie up to about 0.2 eV above the valence band, so any electrons that it frees lie there or lower.", "A learned potential (PET-OMat) gave DFT its first guesses, and found no other low minimum by pushing the atoms around this vacancy. From the undistorted crystal, DFT reached the same energy. Also relaxed: O2, 0.12 eV higher (its largest move is Cu's 0.88 Å and its shortest new contact is Cu–Cu at 2.35 Å); O5, 0.20 eV higher (its largest move is Cu's 0.86 Å and its shortest new contact is Cu–Cu at 2.35 Å); O6, 0.43 eV higher (its largest move is O's 0.26 Å and its highest filled level lies about 0.3 eV above the valence band); O7, 0.43 eV higher; O3, 0.80 eV higher; O4, 0.97 eV higher; O1, 1.69 eV higher."]}, "run_times": {"this_property": ["The learned potential PET-OMat, relaxations of a supercell with a vacancy (92 atoms, 8 defect positions): 4.4 min on 16 vCPUs (AMD EPYC).", "r²SCAN relaxation in a fixed cell, 16 runs (6 k-points): from 34 s (93 atoms, 5 steps) to 1.8 min (92 atoms, spin-polarised, 6 steps) on 16 vCPUs (AMD EPYC), summing to 18 min.", "r²SCAN single point, 40 runs (92 atoms): from 23 s (6 k-points) to 85 s (6 k-points, spin-polarised) on 16 vCPUs, summing to 33 min.", "r²SCAN single point, 2 runs (31 atoms): 12 s (18 k-points) and 21 s (48 k-points) on 4 vCPUs (AMD EPYC).", "Together these used 15 vCPU-hours.", "Its runs, timed or not, include those on the perfect crystal, but not any shared ones behind its element's energy."]}}